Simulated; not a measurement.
{"formula": "Mg4Pd3Sn8", "space_group": "P-4m2", "property": "orbital make-up of the electronic states", "method": {"name": "r²SCAN, with Löwdin's projections of the states", "program": "our DFT code", "known_error": "In our tests on 61 crystals, our DFT code and VASP agreed within 0.05 eV on a centre and 1 point on a share nine times in ten, but another choice of orbitals often changes a share by 10 to 60% of itself, and typically moves a centre by 0.1 eV, or by 0.3 for an early metal's d and 0.7 for a metal's p."}, "notes": ["Our DFT code projects the states on free atoms' orbitals, made orthogonal by Löwdin's method, and our own script averages over energy, so counts and shares are approximate.", "A shell's centre is the mean energy of the middle 80% of its filled states, over all its element's atoms, and its marks are the means around their 10% and 90% points. Its count includes its share of the bonds, so a formally empty shell has one too.", "Energies are from the Fermi level, and states are counted down to −12 eV, or −17 for Sn 5s and Sn 5p. A shell may have gaps between its marks, so its centre is a mean and needn't be a level. Weight in a distant band can pull a mark far out, and the centre too.", "Densities of states are of both spins, and are converged to about 5%, except beside narrow peaks and in dips. Those at the Fermi level are averaged over about 0.1 eV, so beside a steep edge they take in its tail.", "The rest of the states lies in shells that aren't named, such as most elements' outer s, or in no orbital, as between the atoms. Most metals' empty p shells aren't projected on, so their neighbours' counts and shares take in part of that weight.", "These states are calculated without spin–orbit coupling, which would split Sn 5p.", "The remaining notes are on the crystal's structure and ground state.", "r²SCAN puts grey tin, the reference for Sn, about 0.1 eV per atom too far below white tin, the metal (against the real difference in Mehl et al., arXiv:2010.07168). So a metal's formation energy can be about 0.1 eV too high for each Sn atom, as our fit to measured intermetallics also finds, with a wide scatter. That changes its energy above the hull only where elemental Sn is a competing phase."], "structure": {"cell": {"a": 4.372, "c": 17.885}, "sites": [["Mg", "2g", 0, 0.5, 0.0978], ["Mg", "2g", 0, 0.5, 0.5901], ["Pd", "1a", 0, 0, 0], ["Pd", "1b", 0.5, 0.5, 0], ["Pd", "1c", 0.5, 0.5, 0.5], ["Sn", "2e", 0, 0, 0.2862], ["Sn", "2f", 0.5, 0.5, 0.2286], ["Sn", "2g", 0, 0.5, 0.4116], ["Sn", "2g", 0, 0.5, 0.9042]], "relaxed_in": "r²SCAN", "starting_structure": "a calculated one from the Alexandria database"}, "values": {"filled_shells": {"Pd 4d": {"electrons_per_atom": 9.5, "centre_eV": -3.54, "lower_mark_eV": -4.8, "upper_mark_eV": -2.1}, "Sn 5s": {"electrons_per_atom": 1.6, "centre_eV": -7.04, "lower_mark_eV": -9.6, "upper_mark_eV": -2.1}, "Sn 5p": {"electrons_per_atom": 2.8, "centre_eV": -2.91, "lower_mark_eV": -7.0, "upper_mark_eV": -0.5}}, "states_at_the_fermi_level_per_eV_per_atom": 0.43, "mean_states_per_eV_per_atom_in_ranges_from_the_fermi_level": {"−1.5 to 0 eV": 0.46, "−0.3 to 0 eV": 0.42, "0 to 0.3 eV": 0.42, "0 to 1.5 eV": 0.36}, "shares_at_the_fermi_level_percent": {"Sn 5p": 67, "Pd 4d": 10, "Sn 5s": 9, "the rest": 14}, "states_at_the_fermi_level_per_eV_per_atom_of_its_element": {"Pd 4d": 0.22, "Sn 5s": 0.074, "Sn 5p": 0.53}}, "ground_state": {"method": "r²SCAN", "program": "our DFT code", "energy_above_hull_meV_per_atom": 111, "magnetic_order": "none"}, "notes_on_the_results": {"notes": ["Within 1.5 eV of the Fermi level the density of states, per eV and atom and averaged over about 0.1 eV, is highest (0.52) at the lower end of that range. Within 1.5 eV of the Fermi level it is lowest (0.28) at +0.55 eV."]}, "run_times": {"this_property": ["Our DFT code, r²SCAN single point with density of states (15 atoms, 192 k-points, 900-point k-mesh for the density of states): 67 s on 16 vCPUs (AMD EPYC)."]}}